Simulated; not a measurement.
{"formula": "Li2ScReN4", "space_group": "I2_12_12_1", "property": "effective masses", "method": {"name": "r²SCAN without spin–orbit coupling or phonons, as the bare bands' conductivity masses, averaged over each edge's carriers at 300 K", "program": "The DFT code and BoltzTraP2 26.3.1", "known_error": "In our tests against HSE06 with spin–orbit coupling, r²SCAN's mean masses were 8% off for the electrons of 12 semiconductors and 13% off for the holes of nine, which were mostly too light."}, "notes": ["A carrier's mass is the harmonic mean over directions.", "The distance to the next band is the least at one k-point, among the states within 0.1 eV of the edge.", "Spin–orbit coupling on its heavy atoms can change the masses markedly.", "Coordinates of k are in the reciprocal axes of the conventional cell.", "The remaining notes are on the crystal's structure and ground state.", "The gap in r²SCAN is typically 20 to 30% too narrow, by our tests."], "values": {"electron_mass_mₑ": 1.3, "electron_masses_by_direction_mₑ": {"along c": 0.85, "along a": 1.6, "along b": 2.1}, "electron_density_of_states_mass_mₑ": 2.0, "effective_density_of_conduction_states_at_300_K_per_cm3": 7.2e+19, "conduction_bottom_at": "near k = (0, 0.66, 0)", "distance_to_the_next_conduction_band_eV": 0.08, "hole_mass_mₑ": 1.8, "hole_masses_by_direction_mₑ": {"along b": 1.6, "along a": 1.7, "along c": 2.1}, "hole_density_of_states_mass_mₑ": 1.7, "effective_density_of_valence_states_at_300_K_per_cm3": 5.5e+19, "valence_top_at": "Γ", "distance_to_the_next_valence_band_eV": 0.48}, "structure": {"cell": {"a": 6.732, "b": 7.651, "c": 8.055}, "sites": [["Li", "4b", 0.25, 0.0698, 0], ["Li", "4c", 0, 0.25, 0.3212], ["Sc", "4c", 0, 0.25, 0.6903], ["Re", "4b", 0.25, 0.4191, 0], ["N", "8d", 0.024, 0.4513, 0.5166], ["N", "8d", 0.2396, 0.2719, 0.1744]], "relaxed_in": "r²SCAN", "starting_structure": "a calculated one from the Alexandria database"}, "ground_state": {"method": "r²SCAN", "program": "dft", "energy_above_hull_meV_per_atom": 112, "magnetic_order": "none"}, "run_times": {"this_property": ["r²SCAN single point with band energies (16 atoms, 45 k-points, bands at 51 k-points): 30 s on 4 vCPUs (Intel Xeon).", "r²SCAN single point with band energies, 4 runs (16 atoms, 45 k-points): from 23 s (bands at 233 k-points) to 50 s (bands at 320 k-points) on 16 vCPUs (Intel Xeon), summing to 2.2 min.", "BoltzTraP2, band interpolation and Boltzmann transport (16 atoms, 4 bands, 506 irreducible k-points): 7 s on 4 vCPUs (AMD EPYC).", "Together these used 38 vCPU-minutes."]}}